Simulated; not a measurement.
{"step": "Ni(tmeda)Cl* → NiCl* + tmeda*", "abbreviations": {"tmeda": "tetramethylethylenediamine, C6H16N2"}, "face": "Ni₂Al₃(10-11)", "about": "Part of a network of reactions for the thermal atomic layer deposition of Ni2Al3 on itself. The slab was cut from the crystal at rev-vdW-DF2's lattice (a = 4.023, c = 4.895 Å), and is 8.5 Å thick, with its lowest 56% of atoms held and Al outermost. In rev-vdW-DF2 it had the lowest surface energy of 27 endings of 9 low-index faces that aren't polar, each in its smallest cell, at chemical potentials midway between those of the film's equilibria with its two neighbouring solids. In rev-vdW-DF2's tests of this slab with Cl, CO and an adatom, a finer k-mesh than the energies' moved an energy of adsorption by up to 0.01 eV (0.9%), a wider cell (where the site was the same) by 0.01 eV (0.9%), and more held layers by 0.04 eV (2.9%), where the percentages are of those energies' mean size.", "method": "Plane-wave PAW DFT in our DFT code. rev-vdW-DF2 made the structures and vibrations, from starts that learned potentials proposed, and r²SCAN+rVV10, optB88-vdW and RPBE are single points on those structures. optB88-vdW is close kin to rev-vdW-DF2, so their agreement shows little, and RPBE has no dispersion, so it binds large fragments too weakly. A star marks what is adsorbed. Each fragment is alone in its cell on a clean face, where a film that grows is crowded and rough. Energies are electronic, with no zero-point energy unless they say so. The slab is Al96Ni48, with its lowest 80 atoms held, in a cell of 1.93 nm² by 27.5 Å, with a dipole correction. Its k-mesh is 2×2 shifted for structures and 3×3 for energies, which are extrapolated from a Gaussian smearing of 0.2 eV. Each energy had a search for lower electronic states. rev-vdW-DF2's also tested for a magnet, and the other methods have spin only where it found one. Wavenumbers are with the slab held still, so by the reduced mass the stretch of a bond to one of its atoms is too low, by up to about half where that atom is much the lighter. Reactants and products are each at their lowest found, and apart, from runs that aren't among those timed here. Atoms count as bonded within 1.22 times the sum of their covalent radii plus 0.1 Å, and hollows of different stacking aren't told apart.", "search": "The learned potential PET-MAD began 32 scans, and refined the lowest, which it also tried at 24 other places. Another learned potential climbed from 32 copies of the lowest tops. DFT tried 5 of the lowest paths, and a lower one may exist. Moves between sites and conformers are taken to be faster than the step. One calculator jumped between all these structures, which is the likely cause of any warning on its trajectory's energy.", "known_errors": ["Against 15 barriers of small molecules on Ru, Rh, Ir and NiAl, derived from measurements (three are those of functionals that match molecular beams, one of them RPBE), the mean absolute error was 0.41 eV (46% of the mean size) in rev-vdW-DF2, 0.50 (55%) in r²SCAN+rVV10, 0.35 (39%) in optB88-vdW and 0.16 (18%) in RPBE. On average rev-vdW-DF2 put the 7 from the gas 0.56 eV (77%) too low, the 5 splittings on the surface 0.29 eV (31%) too low and the 3 recombinations 0.28 eV (22%) too high. In rev-vdW-DF2, 29 differences between them of over 0.2 eV (0.87 on average) were 58% off, and 86% had the right sign. So rev-vdW-DF2 missed our pass mark (0.2 eV and 25%, with differences under 50% off and 85% right in sign). RPBE met it. Trends between faces are barely tested. No measured case had a halogen, a precursor or a large ligand, or was on Mo or a silicide.", "In all 26 whole reactions that were checked against tabulated enthalpies (of metal halides, carbonyls and RuO₄), all four methods put the way from the gaseous precursor to the film too far uphill, by a mean 1.6 to 1.9 eV a molecule (47% to 57% of the mean size). Their spread doesn't show this error, and how it's shared among the steps is unknown.", "A random 162 steps were searched again on PET-MAD alone, about three times as hard and from another seed. In rev-vdW-DF2 its top was over 0.1 eV lower (about 14% of a typical barrier) in 24, and that much higher in 11. Only 10 of the lower ones were converged saddles that lead to the products, and those were at most 0.5 eV lower.", "As a test of the program alone, VASP made r²SCAN+rVV10 single points on the same structures for 1099 steps of smaller fragments without spin. Its barriers differed from our DFT code's by a mean 0.004 eV (0.6% of their mean size), and by at most 0.03."], "outcome": "The top is a saddle that was converged on DFT's forces, with a negative curvature along its mode. DFT relaxations from its two sides gave the structures before and after it. Those could stop at 0.05 eV/Å, so either may be a shelf and no true minimum. The saddle's mode hardly changes the reacting Ni–N distance, so it's mainly another motion, such as a turn, a slide or an approach to the slab.", "top_above_the_reactants_eV": {"rev-vdW-DF2": 0.62, "r²SCAN+rVV10": 0.73, "optB88-vdW": 0.6, "RPBE": 0.6, "range": "0.13 eV, 20% of their mean size (0.13 eV without RPBE)"}, "reaction_energy_eV": {"rev-vdW-DF2": 0.19, "r²SCAN+rVV10": 0.3, "optB88-vdW": 0.21, "RPBE": 0.17, "range": "0.13 eV, 60% of their mean size (0.11 eV without RPBE)", "signs": "agree"}, "rates": {"about": "By transition-state theory, at kT/h over the highest in free energy of the top and the two sides, with no tunnelling, diffusion or count of equivalent paths. Where two fragments meet, a constant is per site, and is to be multiplied by both coverages. The adsorbate's atoms vibrate harmonically on a rigid slab, with imaginary modes and those under 50 cm⁻¹ raised to that, which understates the entropy of what is loosely bound.", "°C": [200, 300, 400], "forward": {"rev-vdW-DF2_zero_point_change_to_the_top_eV": -0.05, "rev-vdW-DF2_prefactor_over_the_top_at_300_°C_per_s": "1.0e+13", "log10_rate_constant_per_s": {"rev-vdW-DF2": [6.9, 8.0, 8.8], "r²SCAN+rVV10": [5.8, 7.1, 8.0], "optB88-vdW": [7.1, 8.2, 8.9], "RPBE": [7.2, 8.2, 9.0], "range": [1.4, 1.1, 1.0], "range_without_RPBE": [1.3, 1.1, 0.9]}}, "backward": {"rev-vdW-DF2_zero_point_change_to_the_top_eV": -0.03, "rev-vdW-DF2_prefactor_over_the_top_at_300_°C_per_s": "1.4e+13", "log10_rate_constant_per_s": {"rev-vdW-DF2": [8.8, 9.6, 10.2], "r²SCAN+rVV10": [8.9, 9.7, 10.2], "optB88-vdW": [9.2, 10.0, 10.5], "RPBE": [8.9, 9.7, 10.2], "range": [0.4, 0.4, 0.3], "range_without_RPBE": [0.4, 0.4, 0.3]}}}, "in_rev-vdW-DF2": {"apart": {"Ni(tmeda)Cl*": "Ni to 4 Al; N to 1 Al; Cl to 1 Al", "NiCl*": "Ni to 4 Al; Cl to 1 Al", "tmeda*": "N to 1 Al (×2)"}, "along_the_path": {"before": {"eV_against_the_top_on_the_structures_mesh": -0.53, "parting_Ni1–N6_Å": 2.13, "bonded": "Ni to 4 Al; N to 1 Al; Cl to 1 Al"}, "top": {"eV_against_the_top_on_the_structures_mesh": 0.0, "parting_Ni1–N6_Å": 3.12, "bonded": "Ni to 4 Al; N to 1 Al; Cl to 1 Al"}, "after": {"eV_against_the_top_on_the_structures_mesh": -0.02, "parting_Ni1–N6_Å": 3.15, "bonded": "Ni to 4 Al; N to 1 Al; Cl to 1 Al"}}, "at_the_top": {"bonds_to_the_slab_Å": {"Ni1–Al(s)": [2.31, 2.36, 2.38, 2.41], "N17–Al(s)": [2.28], "Cl26–Al(s)": [2.4]}, "own_bonds_Å": {"C2–N6": 1.47, "N6–C7": 1.46, "N6–C11": 1.47, "C11–C14": 1.53, "C14–N17": 1.5, "N17–C18": 1.49, "N17–C22": 1.48, "Ni1–Cl26": 2.29}, "bader_charge_e": -2.45, "bader_charges_e": {"Ni1": -1.53, "C2": 0.3, "N6": -0.96, "C7": 0.3, "C11": 0.32, "C14": 0.27, "N17": -1.07, "C18": 0.27, "C22": 0.28, "Cl26": -0.74}, "work_function_eV": {"clean": 3.88, "with_it": 3.23}, "largest_move_of_a_slab_atom_Å": 0.34, "wavenumbers_cm-1": "21i 56 58 72 75 103 128 134 147 154 158 173 203 206 239 269 273 287 298 306 337 340 387 442 453 483 508 774 806 852 958 997 1004 1019 1044 1057 1075 1086 1123 1129 1158 1173 1215 1244 1257 1292 1327 1372 1383 1388 1407 1407 1416 1418 1421 1430 1434 1437 1442 1445 1452 1453 2807 2832 2836 2847 2859 2900 2906 2923 2959 2980 2982 2987 3003 3023 3023 3026", "structure_Å": "Ni1 0.00 0.00 1.39; C2 -1.41 0.80 4.00; H3 -1.78 -0.22 3.85; H4 -1.64 1.11 5.04; H5 -0.32 0.78 3.87; N6 -2.05 1.69 3.02; C7 -3.50 1.63 3.21; H8 -3.86 0.61 3.02; H9 -3.79 1.91 4.25; H10 -4.00 2.32 2.52; C11 -1.60 3.08 3.15; H12 -2.06 3.64 2.31; H13 -2.00 3.53 4.08; C14 -0.08 3.22 3.10; H15 0.35 2.39 2.50; H16 0.33 3.14 4.12; N17 0.42 4.50 2.50; C18 1.82 4.66 2.99; H19 2.42 3.78 2.69; H20 1.83 4.75 4.09; H21 2.26 5.56 2.54; C22 -0.35 5.66 3.01; H23 -0.35 5.67 4.11; H24 0.13 6.58 2.65; H25 -1.38 5.64 2.63; Cl26 1.71 -1.03 2.51; Al(s) -1.14 -1.55 0.00; Al(s) 1.00 1.64 -0.06; Al(s) -1.67 1.10 0.14; Al(s) 1.59 -1.09 0.11; Al(s) 0.51 4.38 0.23"}}, "notes": ["Whatever has over nine atoms other than H is in a wider cell than the rest. Each energy is taken against its own cell's clean slab."], "run_times": ["a search for a fragment's poses with the learned potential PET-MAD (170 atoms): 2,505 s on 16 vCPUs (Intel Xeon).", "a search for a step's saddles with the learned potential PET-MAD (170 atoms): 4,013 s on 16 vCPUs (Intel Xeon).", "rev-vdW-DF2 search for a saddle and its ends in our DFT code, with the learned potential PET-MAD choosing the steps, 3 runs (170 atoms): 2,003 to 6,555 s each on 16 vCPUs (AMD EPYC, Intel Xeon).", "rev-vdW-DF2 relaxation of a slab in our DFT code (144 atoms): 128 s on 16 vCPUs (Intel Xeon).", "rev-vdW-DF2 single point on a slab in our DFT code, with a search for lower electronic states, 2 runs (144 atoms): 99 to 707 s each on 16 vCPUs (AMD EPYC, Intel Xeon).", "r²SCAN+rVV10 single point on a slab in our DFT code, with a search for lower electronic states, 2 runs (144 to 170 atoms): 380 to 1,756 s each on 16 vCPUs (Intel Xeon).", "optB88-vdW single point on a slab in our DFT code, with a search for lower electronic states, 2 runs (144 to 170 atoms): 102 to 180 s each on 16 vCPUs (AMD EPYC, Intel Xeon).", "RPBE single point on a slab in our DFT code, with a search for lower electronic states, 2 runs (144 to 170 atoms): 76 to 278 s each on 16 vCPUs (AMD EPYC, Intel Xeon).", "searches for saddles and their ends with a learned potential, and not DFT (170 atoms): 25 s on one shared H100.", "rev-vdW-DF2 relaxation of a held top in our DFT code, with the learned potential PET-MAD choosing the steps (170 atoms): 167 s on 16 vCPUs (AMD EPYC).", "a run of our DFT code that needed more memory (170 atoms): 1,239 s on 16 vCPUs (Intel Xeon).", "rev-vdW-DF2 single point on a slab in our DFT code, with a search for lower electronic states (170 atoms): 293 s on 32 vCPUs (AMD EPYC).", "rev-vdW-DF2 force constants of an adsorbate by finite differences in our DFT code, 5 runs (170 atoms): 1,079 to 2,086 s each on 16 vCPUs (AMD EPYC, Intel Xeon)."]}